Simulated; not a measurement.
{"formula": "La2Mg2Ru", "space_group": "C2/c", "property": "plasma frequency and Fermi velocity", "method": {"name": "r²SCAN", "program": "The DFT code and BoltzTraP2 26.3.1", "known_error": "In our tests on 28 metals, its plasma frequencies missed the measured ones by 13% in the median and were mostly too high, most of all in the magnets Fe and FeSn, at 1.7 and 2.6 times the measured."}, "notes": ["BoltzTraP2 interpolated the bands from 1692 irreducible k-points. The sums over the Fermi surface are at 300 K, without spin–orbit coupling. The plasma frequency is Drude's, unscreened. All electrons are taken to have one mean free path λ, which isn't calculated. Correlations that make electrons heavier are left out."], "structure": {"cell": {"a": 12.389, "b": 6.742, "c": 6.836, "beta": 111.35}, "sites": [["La", "8f", 0.1454, 0.0932, 0.0988], ["Mg", "8f", 0.0988, 0.4065, 0.471], ["Ru", "4e", 0, 0.7614, 0.25]], "relaxed_in": "r²SCAN", "starting_structure": "a calculated one from the Alexandria database"}, "values": {"plasma_frequency_eV": 2.72, "rms_fermi_velocity_1e5_m_per_s": 2.87, "resistivity_times_mean_free_path_1e-16_ohm_m2": 20.8, "lowest_plasma_frequency_eV": 2.24, "highest_plasma_frequency_eV": 3.21, "resistivity_times_mean_free_path_along_best_axis_1e-16_ohm_m2": 15.2, "resistivity_times_mean_free_path_along_worst_axis_1e-16_ohm_m2": 30.6}, "ground_state": {"method": "r²SCAN", "program": "dft", "energy_above_hull_meV_per_atom": 64, "magnetic_order": "none"}, "notes_on_the_results": {"notes": ["The plasma frequency is 3.21 eV at 13° from the normal to the ab plane, 2.61 along b and 2.24 at 13° from a, with a root mean square of 2.72. On their own k-mesh, these sums have 0.91 states per eV and atom at the Fermi level.", "The resistivity times λ is 15.2 × 10⁻¹⁶ Ω m² at 13° from the normal to the ab plane, 21.7 along b and 30.6 at 13° from a, with a harmonic mean of 20.8."]}, "run_times": {"this_property": ["r²SCAN single point with band energies, 7 runs (10 atoms, 180 k-points): from 9 s (bands at 88 k-points) to 52 s (bands at 1,692 k-points) on 16 vCPUs (AMD EPYC), summing to 2.9 min.", "BoltzTraP2, band interpolation and Boltzmann transport, 4 runs (10 atoms, 7 bands): from 3 s (88 irreducible k-points) to 20 s (1,692 irreducible k-points) on 4 vCPUs (AMD EPYC), summing to 29 s.", "Together these used 48 vCPU-minutes."]}}